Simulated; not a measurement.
{"formula": "CrRhGeO6", "space_group": "P4_2nm", "property": "magnetic ground state among collinear orders", "method": {"name": "r²SCAN+U (U = 1 eV on Cr)", "program": "dft", "known_error": "On oxides and halides with a U in our tests, it told rightly whether a magnet has a net moment or is an antiferromagnet in 158 of 184, missed measured ordered moments by 0.3 μB on average, and gave an order to 10 of 11 that really have none. Its competing phases and elements may have used one too. Put on one zero, their energies agreed within 0.13 meV per atom in nine of ten, but about one magnetic run in fifty ended in another state."}, "notes": ["The moments are spins alone, and a site's is that within a sphere whose radius is about 0.4 of its atom's shortest bond. That holds only a third to three quarters of a 4d or 5d ion's spin.", "A label such as O1 counts that element's sites, in the structure's order.", "The polarisation is averaged over about 0.1 eV."], "caution": "Some of these results are doubtful; see the notes after them.", "structure": {"cell": {"a": 4.442, "c": 8.922}, "sites": [["Cr", "2a", 0, 0, 0], ["Rh", "2a", 0, 0, 0.334], ["Ge", "2a", 0, 0, 0.6676], ["O", "4c", 0.1909, 0.1909, 0.8315], ["O", "4c", 0.1959, 0.1959, 0.5052], ["O", "4c", 0.2003, 0.2003, 0.1627]], "relaxed_in": "r²SCAN+U (U = 1 eV on Cr)", "starting_structure": "a calculated one from the Alexandria database"}, "values": {"magnetic_order": "ferrimagnetic", "kind_of_order_is_decided_in_this_method": true, "net_moment_μB_per_formula_unit": 1.0, "magnetisation_T": 0.13, "site_moments_μB": {"Cr": 2.0, "Rh": -0.56, "O1": -0.12, "O2": -0.15, "O3": -0.09}, "spin_polarisation_at_fermi_level_percent": 100, "whole_band_gap_of_the_insulating_spin_eV": 2.16, "list_of_orders": [{"order": "parallel spins on Cr with Rh opposed", "energy_meV_per_magnetic_atom": 0}, {"order": "spins opposed in none of the Cr–Cr pairs at 4.44 Å and all at 5.46 Å", "energy_meV_per_magnetic_atom": 22}, {"order": "spins opposed in none of the Cr–Cr pairs at 4.44 Å and half at 5.46 Å", "energy_meV_per_magnetic_atom": 62}, {"order": "spins opposed in all of the Cr–Cr pairs at 4.44 Å and half at 5.46 Å (0.3 μB on Rh)", "energy_meV_per_magnetic_atom": 62}]}, "ground_state": {"method": "r²SCAN+U", "program": "dft", "energy_above_hull_meV_per_atom": 31}, "notes_on_the_results": {"notes": ["By their coarse meshes of k-points, the list's energies can be several meV off.", "Spins are opposed in all of the Cr–Rh pairs at 2.98 Å and in all at 3.47 Å.", "This is the lowest state found from 19 collinear starts. The list's distances and energies, per Cr or Rh atom, are from rougher runs with fewer k-points, on the structure relaxed from parallel spins. With the two compared states relaxed and with the full k-points, the best other state whose large spins aren't parallel lies 11.7 meV per Cr or Rh atom higher. The list leaves out further states, from +68 up.", "The electrons with a U may settle in several states, and this is the lowest that a search found in this cell.", "It is a half-metal, with its gap in the minority spin.", "The crystal comes out as a metal with its U, which suits insulators: a U favours moments, and an order of charges or orbitals that would open a gap can be missed.", "The ground state leaves out spin–orbit coupling, which is strong on Rh, and can change or remove the moments, and with them the order and any gap."]}}